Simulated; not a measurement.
{"formula": "C16H20CuN14", "space_group": "P-1", "property": "band gap and magnetic moments under pressure", "method": {"name": "r²SCAN+rVV10, from cells of slightly less and more volume with the shape and atoms relaxed, at 0 K", "program": "dft", "known_error": "In our tests of r²SCAN on nine mostly stiff crystals without moments, the gap's dE/d ln V was on average 1.0 eV from the measured one and its dE/dP 7 meV per GPa, though a soft crystal's error per GPa can be many times that, and those tests say nothing of a magnet's slopes."}, "notes": ["Its molecules, chains or layers are only weakly bound to one another, so the modulus, and any slope per GPa, is rough.", "The remaining notes are on the crystal's structure and ground state.", "Without a U, the gap in r²SCAN+rVV10 of a compound with moments on an open d shell can be several times too narrow.", "r²SCAN+rVV10 can choose the wrong magnetic order, or give one to a crystal that really has none."], "caution": "Some of these results are doubtful; see the notes after them.", "structure": {"cell": {"a": 6.364, "b": 8.331, "c": 9.157, "alpha": 68.68, "beta": 80.16, "gamma": 83.18}, "sites": [["Cu", "1a", 0, 0, 0], ["C", "2i", 0.0378, 0.1808, 0.6776], ["C", "2i", 0.1437, 0.9266, 0.2879], ["C", "2i", 0.1545, 0.6976, 0.8315], ["C", "2i", 0.2514, 0.5915, 0.0847], ["C", "2i", 0.2987, 0.3693, 0.5633], ["C", "2i", 0.2982, 0.2868, 0.7446], ["C", "2i", 0.3724, 0.1224, 0.1308], ["C", "2i", 0.413, 0.0723, 0.305], ["N", "2i", 0.1082, 0.3016, 0.5416], ["N", "2i", 0.1391, 0.1558, 0.797], ["N", "2i", 0.1375, 0.7148, 0.7009], ["N", "2i", 0.1542, 0.7003, 0.9709], ["N", "2i", 0.2022, 0.0131, 0.1389], ["N", "2i", 0.2489, 0.9493, 0.3916], ["N", "2i", 0.3286, 0.5063, 0.1974], ["H", "2i", 0.0584, 0.3233, 0.4356], ["H", "2i", 0.2278, 0.8763, 0.5101], ["H", "2i", 0.2486, 0.3818, 0.8023], ["H", "2i", 0.2837, 0.5097, 0.5225], ["H", "2i", 0.319, 0.2586, 0.082], ["H", "2i", 0.3917, 0.1847, 0.3415], ["H", "2i", 0.4404, 0.3305, 0.495], ["H", "2i", 0.4544, 0.2297, 0.7769], ["H", "2i", 0.4272, 0.9889, 0.6768], ["H", "2i", 0.5154, 0.0995, 0.0545]], "relaxed_in": "r²SCAN+rVV10", "starting_structure": "a measured one from the Crystallography Open Database"}, "values": {"gap_slope_with_pressure_meV_per_GPa": -35.6, "gap_slope_with_log_volume_eV": 0.67, "least_direct_gap_slope_with_log_volume_eV": -0.06, "log_moment_slope_with_log_volume": null, "hydrostatic_bulk_modulus_GPa": 18.7}, "ground_state": {"method": "r²SCAN+rVV10", "program": "dft", "energy_above_hull_meV_per_atom": 221, "band_gap_eV": 1.82, "magnetic_order": "ferromagnetic", "kind_of_order_is_decided_in_this_method": false}, "notes_on_the_results": {"notes": ["With 2% less and more volume (steps of 0.02 in ln V), and the shape and atoms relaxed, in the same magnetic order, the pressure changes by +0.41 and −0.34 GPa, which is a bulk modulus of 18.7 GPa. Each 1% of volume changes a by 0.43%, b by 0.37% and c by 0.22%, and the angles too.", "The r²SCAN+rVV10 gap changes by −13 meV when squeezed and by +13 meV when stretched, so dE/d ln V is 0.67 eV and dE/dP is −35.6 meV per GPa.", "The least direct gap changes by +2 meV when squeezed and by −1 meV when stretched, so its dE/d ln V is −0.06 eV and its dE/dP is 3.0 meV per GPa.", "The moments are too weak for a slope, at 0.023 μB per atom. From the squeezed cell to the stretched one, the integral of the spin density's size is 0.023, 0.023 and 0.023 μB per atom.", "A slope of under 1 eV in the volume is within the method's error, so even its sign is unsure.", "The remaining notes are on the crystal's structure and ground state.", "Its volume ends 6% smaller than in the measured structure from which it began. The calculation leaves out thermal and zero-point expansion.", "The magnetic order is undecided, since the lowest states are too close to rank with confidence.", "The gap depends on the order: in r²SCAN+rVV10 and on the same k-points, another state, with opposed spins and no net moment, has a gap that is 0.06 eV wider."]}, "run_times": {"this_property": ["r²SCAN+rVV10 relaxation in a fixed cell, 11 runs (51 atoms, 96 k-points, spin-polarised): from 58 s (1 step) to 5.2 min (8 steps) on 16 vCPUs, summing to 28 min.", "r²SCAN+rVV10 single point with band energies, 3 runs (51 atoms, 96 k-points, bands at 80 k-points, spin-polarised): 64 to 80 s each on 16 vCPUs (Intel Xeon), summing to 3.7 min.", "Together these used 8.5 vCPU-hours."]}}